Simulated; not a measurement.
{"formula": "Cu2Mn3O8", "space_group": "C2", "property": "electric field gradients and quadrupole couplings", "method": {"name": "r²SCAN+U (U = 3 eV on Cu and 1.7 eV on Mn)", "program": "dft", "known_error": "In our tests on 74 crystals, none a known magnet or with a U, 83 quadrupole couplings lay typically 10% from the measured ones, but small ones can be far off, and in four salts with nearly degenerate d orbitals Fe's Mössbauer splittings were mostly 1.6 to 3 times too large."}, "notes": ["The gradients are for atoms at rest. Vzz is the tensor's principal value of largest size. A coupling is the size of eQVzz/h, for the isotope's tabulated quadrupole moment Q (Stone, IAEA, INDC(NDS)-0833, 2021). A site's number counts its element's sites in the structure's order.", "The gradients are those of the magnetic state, whose order, uneven filling of the orbitals or slight distortion can give a site a gradient or an asymmetry that the structure's symmetry forbids. Where it makes a site's atoms differ, the largest is given. An NQR line leaves out the hyperfine field of that order, which would split it.", "The remaining notes are on the crystal's structure and ground state.", "In our tests on ten oxides and oxychlorides of divalent Cu, the gap in r²SCAN with a U missed measured ones by 0.4 eV on average, and was from 1.0 too narrow to 0.4 too wide.", "r²SCAN+U can choose the wrong magnetic order, or give one to a crystal that really has none.", "Where Cu is beyond divalent, the gap and the moments can be false: r²SCAN with a U gave both to LaCuO₃, whose films are paramagnetic metals (Wang et al., arXiv:2504.07369, 2025).", "With a U, an order of the d orbitals can distort a crystal far more than it really does."], "caution": "Some of these results are doubtful; see the notes after them.", "values": {"sites": {"Cu": {"Vzz_1e21_V_per_m2": -16.6, "asymmetry": 0.33, "Vzz_axis": "at 71° to its shortest bond (to O)", "isotope": "63Cu", "quadrupole_coupling_size_MHz": 88.3, "highest_NQR_line_MHz": 44.9}, "Mn1": {"Vzz_1e21_V_per_m2": 2.26, "asymmetry": 0.8, "isotope": "55Mn", "quadrupole_coupling_size_MHz": 18.0, "highest_NQR_line_MHz": 4.93}, "Mn2": {"Vzz_1e21_V_per_m2": 2.94, "asymmetry": 0.78, "isotope": "55Mn", "quadrupole_coupling_size_MHz": 23.4, "highest_NQR_line_MHz": 6.43}, "Mn3": {"Vzz_1e21_V_per_m2": 3.16, "asymmetry": 0.59, "isotope": "55Mn", "quadrupole_coupling_size_MHz": 25.2, "highest_NQR_line_MHz": 7.13}, "O1": {"Vzz_1e21_V_per_m2": -3.43, "asymmetry": 0.32, "isotope": "17O", "quadrupole_coupling_size_MHz": 2.12, "highest_NQR_line_MHz": 0.624}, "O2": {"Vzz_1e21_V_per_m2": -9.58, "asymmetry": 0.14, "isotope": "17O", "quadrupole_coupling_size_MHz": 5.93, "highest_NQR_line_MHz": 1.77}, "O3": {"Vzz_1e21_V_per_m2": -7.56, "asymmetry": 0.27, "isotope": "17O", "quadrupole_coupling_size_MHz": 4.68, "highest_NQR_line_MHz": 1.38}, "O4": {"Vzz_1e21_V_per_m2": -4.23, "asymmetry": 0.11, "isotope": "17O", "quadrupole_coupling_size_MHz": 2.62, "highest_NQR_line_MHz": 0.784}}}, "structure": {"cell": {"a": 10.034, "b": 5.726, "c": 4.808, "beta": 107.53}, "sites": [["Cu", "4c", 0.2254, 0, 0.6786], ["Mn", "2a", 0, 0.1744, 0], ["Mn", "2a", 0, 0.694, 0], ["Mn", "2b", 0, 0.4382, 0.5], ["O", "4c", 0.1038, 0.4362, 0.9017], ["O", "4c", 0.1062, 0.9362, 0.9193], ["O", "4c", 0.1109, 0.2122, 0.3897], ["O", "4c", 0.1145, 0.6625, 0.391]], "relaxed_in": "r²SCAN+U (U = 3 eV on Cu and 1.7 eV on Mn)", "starting_structure": "a calculated one from the Alexandria database"}, "ground_state": {"method": "r²SCAN+U", "program": "dft", "energy_above_hull_meV_per_atom": 32, "magnetic_order": "ferrimagnetic"}, "notes_on_the_results": {"notes": ["By Löwdin's projections, Cu's d orbitals hold 9.26 electrons, and dxy + dx²−y² − (dxz + dyz)/2 − dz² is −0.63, with z along the axis of Vzz. These counts move charge from anions to cations, so they compare only between sites with like neighbours, and to about 0.03 electron. A positive imbalance makes Vzz more positive, but uneven p orbitals, which aren't counted, often outweigh it.", "Where the asymmetry is near 1, Vzz's sign and axis say little.", "The remaining notes are on the crystal's structure and ground state.", "The crystal's relaxation moved far from the starting structure.", "The crystal's relaxation began in space group C2/m with 13 atoms in the primitive cell, and didn't keep that symmetry.", "Another structure of this formula, a measured one (COD 2106773) in space group C2/m, lies 27 meV per atom below the crystal.", "The electrons with a U may settle in several states, and this is the lowest that a search found in this cell."]}, "run_times": {"this_property": ["r²SCAN+U single point with electric field gradients (13 atoms, 320 k-points, spin-polarised): 41 s on 16 vCPUs (AMD EPYC).", "r²SCAN+U single point (13 atoms, 320 k-points, spin-polarised): 46 s on 16 vCPUs (AMD EPYC).", "Together these used 23 vCPU-minutes."]}}